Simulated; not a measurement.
{"formula": "Zr7O8N4", "space_group": "P1", "property": "Bader charges", "method": {"name": "r²SCAN, with Bader's analysis of the density", "program": "our DFT code", "known_error": "In our tests on over 100 crystals, our DFT code's and VASP's mean charges of an element differed by 0.01 e in the median, and by about 0.3 e at most, in perchlorates, where our DFT code's match a calculation with all the electrons."}, "notes": ["Sites are numbered by element in the order of the structure's list, and are given only where an element's atoms differ by 0.05 e or more.", "A Bader charge is not an oxidation state: in a salt it's usually smaller, and in an alloy it also counts how the atoms share the space.", "Our own script averages the atoms' charges, and gives any maximum of the density on a bond between two like atoms of a non-metal or metalloid to those atoms.", "The remaining notes are on the crystal's structure and ground state.", "The gap in r²SCAN is typically 20 to 30% too narrow, by our tests."], "structure": {"cell": {"a": 6.204, "b": 6.232, "c": 6.304, "alpha": 99.74, "beta": 99.26, "gamma": 99.22}, "sites": [["Zr", "1a", 0, 0, 0], ["Zr", "1a", 0.091, 0.5736, 0.2775], ["Zr", "1a", 0.3048, 0.1652, 0.5509], ["Zr", "1a", 0.3957, 0.7406, 0.7914], ["Zr", "1a", 0.5471, 0.2563, 0.1104], ["Zr", "1a", 0.6861, 0.8813, 0.4191], ["Zr", "1a", 0.8252, 0.4716, 0.7252], ["O", "1a", 0.0135, 0.968, 0.3309], ["O", "1a", 0.1145, 0.4537, 0.5891], ["O", "1a", 0.1179, 0.6809, 0.9884], ["O", "1a", 0.2639, 0.3109, 0.2318], ["O", "1a", 0.508, 0.4422, 0.8396], ["O", "1a", 0.6034, 0.9328, 0.0881], ["O", "1a", 0.7589, 0.5643, 0.2906], ["O", "1a", 0.8632, 0.285, 0.9813], ["N", "1a", 0.2701, 0.0511, 0.8425], ["N", "1a", 0.362, 0.8028, 0.4707], ["N", "1a", 0.628, 0.211, 0.4779], ["N", "1a", 0.766, 0.795, 0.7305]], "relaxed_in": "r²SCAN", "starting_structure": "a calculated one from the Materials Project"}, "values": {"mean_charges_e": {"Zr": 2.56, "O": -1.38, "N": -1.72}, "charges_of_unlike_sites_e": {"Zr1": 2.55, "Zr2": 2.61, "Zr3": 2.51, "Zr4": 2.54, "Zr5": 2.61, "Zr6": 2.54, "Zr7": 2.55}, "mean_basin_volumes_Å3": {"Zr": 10.5, "O": 12.8, "N": 14.3}}, "ground_state": {"method": "r²SCAN", "program": "our DFT code", "energy_above_hull_meV_per_atom": 15, "magnetic_order": "none"}, "run_times": {"this_property": ["Our DFT code, r²SCAN single point with Bader charges (19 atoms, 200 k-points): 18 s on 16 vCPUs (AMD EPYC)."]}}